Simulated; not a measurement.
{"formula": "WIr2Zn", "space_group": "P4/mmm", "property": "Bader charges", "method": {"name": "r²SCAN, with Bader's analysis of the density", "program": "our DFT code", "known_error": "In our tests on over 100 crystals, our DFT code's and VASP's mean charges of an element differed by 0.01 e in the median, and by about 0.3 e at most, in perchlorates, where our DFT code's match a calculation with all the electrons."}, "notes": ["A Bader charge is not an oxidation state: in a salt it's usually smaller, and in an alloy it also counts how the atoms share the space.", "Our own script averages the atoms' charges, and gives any maximum of the density on a bond between two like atoms of a non-metal or metalloid to those atoms.", "Electrons between the atoms, as in an electride, count as an atom's unless the density has a maximum there.", "The values leave out spin–orbit coupling."], "values": {"mean_charges_e": {"W": 1.09, "Ir": -0.8, "Zn": 0.51}, "mean_basin_volumes_Å3": {"W": 12.5, "Ir": 17.2, "Zn": 10.3}}, "structure": {"cell": {"a": 2.825, "c": 7.157}, "sites": [["W", "1a", 0, 0, 0], ["Ir", "2h", 0.5, 0.5, 0.2542], ["Zn", "1b", 0, 0, 0.5]], "relaxed_in": "r²SCAN", "starting_structure": "a calculated one from the Alexandria database"}, "ground_state": {"method": "r²SCAN", "program": "our DFT code", "energy_above_hull_meV_per_atom": 0, "magnetic_order": "none"}, "run_times": {"this_property": ["Our DFT code, r²SCAN single point with Bader charges (4 atoms, 3,888 k-points): 26 s on 4 vCPUs (AMD EPYC)."]}}